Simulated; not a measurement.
{"material": "Cr₃Ga on GaN(10-10)", "family": "contacts to nitride semiconductors", "design": {"semiconductor": "GaN", "face": "(10-10)", "contact": "Cr3Ga"}, "name": "Cr₃Ga on GaN(10-10)", "semiconductor": "GaN", "semiconductor_face": "(10-10)", "contact": "Cr3Ga", "contact_structure": "relaxed from COD 1524415", "contact_space_group": "Pm-3n", "spin": "none, so any magnetic order is left out", "terminating_element": null, "segregated_element": null, "method": "Periodic cells of alternating semiconductor and contact, each with two interfaces and its own orientation of the contact, which takes the strain. The learned potential PET-MAD chose each cell's endings and arrangement. Our DFT code then relaxed all but the semiconductor's middle in r²SCAN (PAW, 480 eV). A barrier joins r²SCAN's Fermi level to the bulk's HSE06 band edges through the electrostatic potential in that middle, with spin–orbit coupling in the valence edge. It and the interface energy are means of the cell's two interfaces. The interface energy is against the bulk semiconductor and the strained contact, whose strain energy is the learned potential's, at the chemical potentials given, which are in the middle of any range that is left free, and against the pure element for any added atoms. That with no reservoir has each cell at the potentials that favour it least, of those that the two crystals allow. A relaxation has settled once its forces are under 0.12 eV/Å and the next step promises under 0.03 eV, or once they are under 0.35 eV/Å and two steps have gained under 0.03 eV.", "check_against_measurements": {"summary": "This method failed its comparison with measurements on such contacts. Against published electron barriers of 13 contacts on GaN and AlN, it was 1.16 eV off (root mean square), though studies of n-type and p-type layers differ by more than that among themselves. Within one study, the difference between two contacts was 1.00 eV off, which is worse than the 0.42 eV of predicting none. AlGaN₂, BN, most compounds and interface energies are unchecked. That comparison came before the search was made to favour stoichiometric faces, and a rerun of most of its cases was still worse than predicting none. The calculated gaps of GaN and AlN are 3.15 and 5.61 eV, against a measured 3.43 (Liu et al., MRS Proceedings) and 6.02 (Physical Review B 82, 075208, 2010). So these values are this method's, and aren't known to be a real contact's.", "properties": {}}, "notes": ["with one cell, the barrier is that of the arrangement found, and another search could give a different one", "every interface is clean and at 0 K; the search lets the outer 3 to 4 Å of each crystal mix, which for a reactive metal can take up most or all of the contact, as that may be only 11 Å thick", "the search is short and can miss the lowest arrangement, and the barriers have no image lowering or band bending", "the k-mesh is shifted to leave out the zone's centre, so states at a band's very edge aren't sampled; a negative barrier means that the Fermi level lies in the band, and its size is rough", "VASP supplied the band edges' small steps from the k-mesh to the true extrema, and the spin–orbit shift", "in choosing the cells, any more or less N than a stoichiometric face has was priced at whichever end of the semiconductor's range of chemical potentials favours it least"], "electron_barrier_eV": 0.63, "hole_barrier_eV": 2.52, "hse06_band_gap_eV": 3.15, "interface_energy_J_per_m2": 2.22, "interface_energy_with_no_reservoir_J_per_m2": 2.23, "values_are": "means over the cells", "cells_without_a_result": 0, "barrier_standard_error_eV": 0.32, "barrier_standard_error_is": "from the difference between a cell's two interfaces", "chemical_potentials_against_the_elements_eV": {"Ga": -0.1, "N": -1.2, "Cr": -0.03}, "cells": [{"contact_face": "(111)", "contact_strains_percent": [-1.0, -6.9], "area_angstrom2": 33.1, "formula": "Cr29Ga40N31", "electron_barrier_eV": 0.63, "hole_barrier_eV": 2.52, "interface_energy_J_per_m2": 2.22, "rough_electron_barriers_at_the_semiconductors_upper_and_lower_faces_from_the_field_in_its_middle_eV": [0.32, 0.95], "k_mesh": [6, 6, 1], "largest_force_eV_per_angstrom": 0.115, "relaxation_settled": true, "thickest_mixed_layer_angstrom": 0.1, "contact_atoms": 38, "contact_atoms_over_3.6_angstrom_from_the_semiconductors": 22, "structure_from_the_learned_potential": {"lattice_angstrom": [[3.188, 5.194, 0.0], [-3.188, 5.194, 0.0], [-2.182, -1.088, 34.916]], "species": ["Cr", "Cr", "Cr", "Ga", "Cr", "Cr", "Cr", "Ga", "Cr", "Cr", "N", "Cr", "Ga", "Ga", "N", "Ga", "N", "N", "N", "Ga", "Ga", "Ga", "N", "Ga", "N", "Ga", "N", "Ga", "N", "Ga", "N", "Ga", "N", "Ga", "N", "Ga", "N", "Ga", "N", "Ga", "N", "Ga", "N", "Ga", "N", "Ga", "N", "Ga", "N", "Ga", "N", "Ga", "N", "Ga", "Ga", "N", "N", "N", "Ga", "N", "Ga", "Ga", "Ga", "N", "N", "Ga", "N", "N", "Ga", "N", "Ga", "Ga", "N", "Cr", "Cr", "Ga", "Cr", "Cr", "Cr", "Ga", "Cr", "Cr", "Cr", "Ga", "Cr", "Cr", "Cr", "Ga", "Cr", "Cr", "Cr", "Ga", "Cr", "Cr", "Cr", "Ga", "Cr", "Cr", "Cr", "Ga"], "cartesian_positions_angstrom": [[1.032, 2.436, -12.664], [1.793, 6.36, -12.549], [-2.259, 5.119, -12.505], [0.178, 4.574, -11.847], [-0.567, 6.815, -11.26], [-1.577, 2.992, -11.157], [-0.626, 9.35, -11.041], [0.202, 1.532, -10.546], [-1.53, 4.861, -9.958], [1.148, 5.591, -9.814], [3.024, 5.188, -9.321], [0.155, 3.658, -9.241], [0.078, 7.752, -9.071], [0.007, 5.29, -7.37], [0.013, 3.278, -7.379], [-0.034, 10.322, -7.34], [-0.004, 8.386, -7.273], [-1.63, 5.83, -6.469], [1.615, 5.846, -6.42], [-1.555, 2.601, -6.435], [-1.626, 7.779, -6.43], [1.595, 5.189, -4.576], [1.588, 3.234, -4.606], [-1.596, 5.193, -4.591], [-1.587, 3.242, -4.608], [0.0, 2.599, -3.682], [0.0, 0.642, -3.682], [0.0, 7.792, -3.682], [0.0, 5.836, -3.682], [0.0, 0.002, -1.841], [0.0, 8.433, -1.841], [0.0, 5.196, -1.841], [0.0, 3.239, -1.841], [1.594, 2.599, -0.92], [-1.594, 5.836, -0.92], [-1.594, 2.599, -0.92], [1.594, 5.836, -0.92], [-1.594, 5.196, 0.92], [-1.594, 3.239, 0.92], [1.594, 5.196, 0.92], [1.594, 3.239, 0.92], [0.0, 7.792, 1.841], [0.0, 5.836, 1.841], [0.0, 2.599, 1.841], [0.0, 0.642, 1.841], [0.0, 5.196, 3.682], [0.0, 3.239, 3.682], [0.0, 0.002, 3.682], [0.0, 8.433, 3.682], [-1.593, 2.601, 4.593], [1.595, 5.839, 4.602], [1.594, 2.596, 4.584], [-1.595, 5.834, 4.608], [1.599, 5.197, 6.422], [-1.595, 5.19, 6.431], [1.59, 3.242, 6.431], [-1.592, 3.235, 6.454], [0.005, 5.834, 7.355], [-0.016, 7.791, 7.332], [-0.002, 0.641, 7.369], [0.014, 2.595, 7.346], [0.01, 5.186, 9.162], [0.003, 10.377, 9.186], [-0.024, 8.43, 9.184], [0.021, 3.236, 9.22], [1.582, 7.752, 10.016], [-1.587, 5.888, 10.07], [1.6, 5.8, 10.143], [-1.58, 7.84, 10.19], [-1.767, 3.294, 11.762], [-1.443, 5.208, 11.819], [1.483, 5.352, 12.046], [1.599, 3.222, 12.179], [-0.265, 3.295, 12.913], [0.246, 7.627, 12.928], [-2.128, 6.613, 13.645], [-0.234, 5.166, 14.08], [2.023, 3.896, 14.14], [1.845, 6.505, 14.283], [-1.979, 3.582, 14.884], [0.423, 2.992, 15.518], [-0.463, 6.974, 15.596], [-2.902, 5.669, 15.75], [1.129, 5.198, 16.267], [-1.219, 4.784, 16.945], [-0.391, 8.687, 16.913], [-1.228, 2.231, 16.938], [-2.02, 6.986, 17.646], [0.367, 6.521, 18.288], [2.728, 5.245, 18.308], [0.36, 3.972, 18.318], [-2.019, 3.516, 18.981], [-1.211, 8.264, 19.647], [-0.396, 1.788, 19.654], [-1.216, 5.706, 19.664], [1.163, 5.255, 20.319], [-2.818, 4.798, 21.019], [-0.454, 3.542, 21.042], [0.362, 7.455, 21.024], [-1.998, 7.022, 21.671]]}, "structure_relaxed_in_r2scan": {"lattice_angstrom": [[3.188, 5.194, 0.0], [-3.188, 5.194, 0.0], [-2.163, -0.997, 34.996]], "species": ["Cr", "Cr", "Cr", "Ga", "Cr", "Cr", "Cr", "Ga", "Cr", "Cr", "N", "Cr", "Ga", "Ga", "N", "Ga", "N", "N", "N", "Ga", "Ga", "Ga", "N", "Ga", "N", "Ga", "N", "Ga", "N", "Ga", "N", "Ga", "N", "Ga", "N", "Ga", "N", "Ga", "N", "Ga", "N", "Ga", "N", "Ga", "N", "Ga", "N", "Ga", "N", "Ga", "N", "Ga", "N", "Ga", "Ga", "N", "N", "N", "Ga", "N", "Ga", "Ga", "Ga", "N", "N", "Ga", "N", "N", "Ga", "N", "Ga", "Ga", "N", "Cr", "Cr", "Ga", "Cr", "Cr", "Cr", "Ga", "Cr", "Cr", "Cr", "Ga", "Cr", "Cr", "Cr", "Ga", "Cr", "Cr", "Cr", "Ga", "Cr", "Cr", "Cr", "Ga", "Cr", "Cr", "Cr", "Ga"], "cartesian_positions_angstrom": [[0.997, 2.372, -12.718], [1.776, 6.32, -12.579], [-2.295, 5.076, -12.534], [0.153, 4.524, -11.873], [-0.552, 6.762, -11.229], [-1.609, 2.944, -11.188], [-0.651, 9.323, -11.076], [0.192, 1.511, -10.558], [-1.561, 4.812, -9.974], [1.073, 5.604, -9.854], [2.998, 5.187, -9.329], [0.064, 3.634, -9.231], [0.133, 7.788, -9.07], [0.033, 5.325, -7.414], [0.001, 3.279, -7.373], [-0.026, 10.342, -7.354], [-0.0, 8.406, -7.26], [-1.613, 5.845, -6.474], [1.628, 5.86, -6.403], [-1.557, 2.612, -6.421], [-1.624, 7.792, -6.438], [1.595, 5.19, -4.587], [1.587, 3.236, -4.595], [-1.594, 5.202, -4.612], [-1.588, 3.251, -4.586], [0.0, 2.599, -3.682], [0.0, 0.642, -3.682], [0.0, 7.792, -3.682], [0.0, 5.836, -3.682], [0.0, 0.002, -1.841], [0.0, 8.433, -1.841], [0.0, 5.196, -1.841], [0.0, 3.239, -1.841], [1.594, 2.599, -0.92], [-1.594, 5.836, -0.92], [-1.594, 2.599, -0.92], [1.594, 5.836, -0.92], [-1.594, 5.196, 0.92], [-1.594, 3.239, 0.92], [1.594, 5.196, 0.92], [1.594, 3.239, 0.92], [0.0, 7.792, 1.841], [0.0, 5.836, 1.841], [0.0, 2.599, 1.841], [0.0, 0.642, 1.841], [0.0, 5.196, 3.682], [0.0, 3.239, 3.682], [0.0, 0.002, 3.682], [0.0, 8.433, 3.682], [-1.593, 2.6, 4.596], [1.595, 5.839, 4.598], [1.593, 2.595, 4.586], [-1.594, 5.833, 4.603], [1.598, 5.193, 6.426], [-1.596, 5.187, 6.436], [1.59, 3.238, 6.422], [-1.593, 3.232, 6.447], [0.006, 5.831, 7.346], [-0.018, 7.787, 7.336], [-0.002, 0.637, 7.36], [0.014, 2.591, 7.349], [0.012, 5.184, 9.172], [0.005, 10.374, 9.196], [-0.025, 8.427, 9.171], [0.018, 3.233, 9.199], [1.584, 7.741, 10.008], [-1.584, 5.883, 10.059], [1.6, 5.794, 10.136], [-1.585, 7.833, 10.189], [-1.776, 3.289, 11.736], [-1.463, 5.2, 11.829], [1.499, 5.307, 12.056], [1.584, 3.218, 12.132], [-0.257, 3.284, 12.892], [0.3, 7.614, 12.949], [-2.117, 6.604, 13.658], [-0.229, 5.166, 14.039], [2.03, 3.868, 14.155], [1.849, 6.495, 14.243], [-1.969, 3.572, 14.902], [0.422, 2.992, 15.52], [-0.468, 6.978, 15.595], [-2.89, 5.671, 15.767], [1.122, 5.197, 16.256], [-1.23, 4.783, 16.96], [-0.389, 8.698, 16.937], [-1.238, 2.228, 16.967], [-2.018, 6.994, 17.663], [0.376, 6.529, 18.287], [2.716, 5.259, 18.334], [0.367, 3.986, 18.34], [-2.026, 3.528, 19.009], [-1.227, 8.281, 19.674], [-0.393, 1.809, 19.687], [-1.243, 5.73, 19.715], [1.149, 5.279, 20.35], [-2.811, 4.839, 21.043], [-0.476, 3.565, 21.078], [0.359, 7.487, 21.081], [-2.011, 7.065, 21.733]]}}], "run_times": ["structure search with the learned potential PET-MAD (100 atoms): 681 s on 16 vCPUs (AMD EPYC).", "r²SCAN relaxation in our DFT code (100 atoms): 240 s on 16 vCPUs (AMD EPYC).", "r²SCAN single point in our DFT code (100 atoms): 416 s on 16 vCPUs (AMD EPYC)."]}